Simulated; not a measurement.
{"formula": "Re2TeSe2S", "space_group": "P-1", "property": "electric field gradients and quadrupole couplings", "method": {"name": "r²SCAN+rVV10", "program": "dft", "known_error": "In our tests on 74 crystals, 83 quadrupole couplings of various elements lay typically 10% from the measured ones, and within 25% four times in five, though small ones can be far off."}, "notes": ["The gradients are for atoms at rest. Vzz is the tensor's principal value of largest size. A coupling is the size of eQVzz/h, for the isotope's tabulated quadrupole moment Q (Stone, IAEA, INDC(NDS)-0833, 2021). A site's number counts its element's sites in the structure's order. The gradients are calculated with harder PAW data than usual, which can change the gradients at elements other than Re by about a tenth.", "Spin–orbit coupling is left out, which can move the gradients at and beside Re and Te. In our tests it moved some heavy elements' by next to nothing, and Bi's in Bi₂Se₃ by over half.", "The remaining notes are on the crystal's structure and ground state.", "Without spin–orbit coupling, a narrow gap in r²SCAN+rVV10 of a compound of Sb, Te, Hg or Tl can be too wide as well as too narrow."], "caution": "Some of these results are doubtful; see the notes after them.", "values": {"sites": {"Re1": {"Vzz_1e21_V_per_m2": -4.61, "asymmetry": 0.7, "Vzz_axis": "at 57° to its shortest bond (to S)", "isotope": "187Re", "quadrupole_coupling_size_MHz": 216, "highest_NQR_line_MHz": 60.1}, "Re2": {"Vzz_1e21_V_per_m2": 1.76, "asymmetry": 0.81, "Vzz_axis": "at 66° to its shortest bond (to S)", "isotope": "187Re", "quadrupole_coupling_size_MHz": 82.8, "highest_NQR_line_MHz": 22.6}, "Te": {"Vzz_1e21_V_per_m2": -23.6, "asymmetry": 0.87}, "Se1": {"Vzz_1e21_V_per_m2": -12.4, "asymmetry": 0.57}, "Se2": {"Vzz_1e21_V_per_m2": -16.1, "asymmetry": 0.15}, "S": {"Vzz_1e21_V_per_m2": -5.65, "asymmetry": 0.22, "isotope": "33S", "quadrupole_coupling_size_MHz": 9.49, "highest_NQR_line_MHz": 4.78}}}, "structure": {"cell": {"a": 6.646, "b": 6.808, "c": 6.765, "alpha": 90.18, "beta": 103.54, "gamma": 118.37}, "sites": [["Re", "2i", 0.0105, 0.2053, 0.0039], ["Re", "2i", 0.4311, 0.1752, 0.0106], ["Te", "2i", 0.2827, 0.4027, 0.7529], ["Se", "2i", 0.2361, 0.8574, 0.7406], ["Se", "2i", 0.2433, 0.6239, 0.1856], ["S", "2i", 0.2239, 0.0927, 0.2615]], "relaxed_in": "r²SCAN+rVV10", "starting_structure": "a calculated one from the Open Quantum Materials Database"}, "ground_state": {"method": "r²SCAN+rVV10", "program": "dft", "energy_above_hull_meV_per_atom": 25, "magnetic_order": "none"}, "notes_on_the_results": {"notes": ["By Löwdin's projections, Re1's d orbitals hold 5.94 electrons, and dxy + dx²−y² − (dxz + dyz)/2 − dz² is +0.02, with z along the axis of Vzz; Re2's d orbitals hold 6.01 electrons, and dxy + dx²−y² − (dxz + dyz)/2 − dz² is −0.03, with z along the axis of Vzz. These counts move charge from anions to cations, so they compare only between sites with like neighbours, and to about 0.03 electron. A positive imbalance makes Vzz more positive, but uneven p orbitals, which aren't counted, often outweigh it.", "Where the asymmetry is near 1, Vzz's sign and axis say little."]}, "run_times": {"this_property": ["r²SCAN+rVV10 single point with electric field gradients (12 atoms, 180 k-points, 800 eV cutoff): 58 s on 16 vCPUs (Intel Xeon).", "r²SCAN+rVV10 single point (12 atoms, 180 k-points): 43 s on 16 vCPUs (Intel Xeon).", "Together these used 27 vCPU-minutes."]}}